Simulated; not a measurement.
{"formula": "K2NaRhH6", "space_group": "P-3m1", "property": "electric field gradients and quadrupole couplings", "method": {"name": "r²SCAN", "program": "dft", "known_error": "In our tests on 74 crystals, 83 quadrupole couplings of various elements lay typically 10% from the measured ones, and within 25% four times in five, though small ones can be far off."}, "notes": ["The gradients are for atoms at rest. Vzz is the tensor's principal value of largest size. A coupling is the size of eQVzz/h, for the isotope's tabulated quadrupole moment Q (Stone, IAEA, INDC(NDS)-0833, 2021).", "Our tests had no ²H.", "The remaining notes are on the crystal's structure and ground state.", "The gap in r²SCAN is typically 20 to 30% too narrow, by our tests."], "values": {"sites": {"K": {"Vzz_1e21_V_per_m2": 3.13, "asymmetry": 0.0, "isotope": "39K", "quadrupole_coupling_size_MHz": 4.57, "highest_NQR_line_MHz": 2.28}, "Na": {"Vzz_1e21_V_per_m2": -3.46, "asymmetry": 0.0, "Vzz_axis": "along c", "isotope": "23Na", "quadrupole_coupling_size_MHz": 8.7, "highest_NQR_line_MHz": 4.35}, "Rh": {"Vzz_1e21_V_per_m2": 2.84, "asymmetry": 0.0}, "H": {"Vzz_1e21_V_per_m2": 0.97, "asymmetry": 0.14, "isotope": "2H", "quadrupole_coupling_size_MHz": 0.067, "highest_NQR_line_MHz": 0.053}}}, "structure": {"cell": {"a": 5.821, "c": 5.624}, "sites": [["K", "2d", "1/3", "2/3", 0.345], ["Na", "1a", 0, 0, 0], ["Rh", "1b", 0, 0, 0.5], ["H", "6i", 0.1357, 0.8643, 0.6709]], "relaxed_in": "r²SCAN", "starting_structure": "a calculated one from the Alexandria database"}, "ground_state": {"method": "r²SCAN", "program": "dft", "energy_above_hull_meV_per_atom": 1, "magnetic_order": "none"}, "run_times": {"this_property": ["r²SCAN single point with electric field gradients (10 atoms, 336 k-points): 10 s on 4 vCPUs (Intel Xeon)."]}}